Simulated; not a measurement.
{"formula": "BaFeAtO6", "space_group": "P312", "property": "effective masses", "method": {"name": "r²SCAN+U without spin–orbit coupling or phonons, as the bare bands' conductivity masses, averaged over each edge's carriers at 300 K", "program": "The DFT code and BoltzTraP2 26.3.1"}, "notes": ["A carrier's mass is the harmonic mean over directions.", "The distance to the next band is the least at one k-point, among the states within 0.1 eV of the edge.", "The masses are averaged over magnetic domains.", "Spin–orbit coupling on its heavy atoms can change the masses markedly.", "The moments are held in their order, which a real crystal may have lost at 300 K. Another order, even of nearly the same energy, can halve or double a heavy mass.", "These masses can depend strongly on the U, and with the same U two codes differed by a quarter in one of our tests. Real carriers in such a crystal may hop as small polarons, which are left out.", "The remaining notes are on the crystal's structure and ground state.", "Nearly all the compounds of At from which the hull is built are copies of like elements' compounds, so a missing competing phase is likelier than usual.", "Spin–orbit coupling, left out unless a result names it, is strong in At. In our r²SCAN tests it raised four astatides' formation energies by 0.2 eV per At atom, lowered KAtF₄'s by as much, and narrowed the astatides' gaps by up to 0.9 eV.", "In our tests on oxides, the gap in r²SCAN with a U missed measured ones by 0.5 eV on average, and was about as often too wide as too narrow.", "r²SCAN+U can choose the wrong magnetic order, or give one to a crystal that really has none."], "caution": "Some of these results are doubtful; see the notes after them.", "values": {"electron_mass_mₑ": 0.86, "electron_masses_by_direction_mₑ": {"in the ab plane": 0.75, "along c": 1.2}, "electron_density_of_states_mass_mₑ": 0.82, "effective_density_of_conduction_states_at_300_K_per_cm3": 1.9e+19, "distance_to_the_next_conduction_band_of_its_spin_eV": 0.59, "hole_mass_mₑ": 10, "hole_masses_by_direction_mₑ": {"in the ab plane": 8.5, "along c": 18}, "hole_density_of_states_mass_mₑ": 12, "effective_density_of_valence_states_at_300_K_per_cm3": 1.1e+21, "distance_to_the_next_valence_band_of_its_spin_eV": 0.05}, "structure": {"cell": {"a": 5.367, "c": 5.781}, "sites": [["Ba", "1a", 0, 0, 0], ["Fe", "1d", "1/3", "2/3", 0.5], ["At", "1f", "2/3", "1/3", 0.5], ["O", "6l", 0.3876, 0.0047, 0.6963]], "relaxed_in": "r²SCAN+U (U = 2.5 eV on Fe)", "starting_structure": "a guess, made by putting other elements into another crystal's structure, with its cell estimated from like compounds, by learned potentials and a fit to DFT's volumes"}, "ground_state": {"method": "r²SCAN+U", "program": "dft", "energy_above_hull_meV_per_atom": 38, "magnetic_order": "antiferromagnetic"}, "notes_on_the_results": {"notes": ["The gap of these bands, 1.00 eV, is well under HSE06's, 2.01, but HSE06 can overstate the gaps of such compounds, so either may be the nearer.", "The magnetic cell is twice as large as the crystal's primitive cell. That folds the bands, so the next band can be the same one, brought from another wavevector."], "on_the_method": {"known_error": "We have no test on magnets or on bands as narrow as its holes', whose masses depend strongly on the functional and the U, and whose real carriers often hop as small polarons."}}, "run_times": {"this_property": ["r²SCAN+U single point with band energies, 6 runs (18 atoms, 192 k-points, spin-polarised): from 51 s (bands at 1 k-point) to 5.8 min (bands at 320 k-points) on 16 vCPUs, summing to 14 min.", "BoltzTraP2, band interpolation and Boltzmann transport (18 atoms, 6 bands, 411 irreducible k-points): 5 s on 4 vCPUs (Intel Xeon).", "Together these used 3.8 vCPU-hours."]}}